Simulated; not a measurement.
{"formula": "U2In3Sn3", "space_group": "Pmmm", "property": "Mössbauer parameters", "of": {"nucleus": "119Sn"}, "method": {"name": "r²SCAN", "program": "dft", "known_error": "In our tests its isomer shifts missed 27 measured ones by 0.12 mm/s on average, and its splittings were typically a quarter off, and too large for tin(II)."}, "notes": ["The parameters are for atoms at rest. Velocities are for the γ ray of 23.87 keV. The splitting has the sign of eQVzz, for the excited level's tabulated quadrupole moment Q of −132 mb (Stone, IAEA, INDC(NDS)-0833, 2021). A site's number counts its element's sites in the structure's order.", "The hyperfine field rests on the calculated magnetic order, leaves out its orbital and dipolar parts, and isn't given as a value. At Sb in Pd₂MnSb it was 15% too large (Phys. Rev. C 13, OSTI 7362589).", "The isomer shift is against CaSnO₃ or SnO₂, from the density at the nucleus by a straight line that is fitted to the measured shifts of 27 sites. How well it ranks similar crystals hasn't been tested.", "Spin–orbit coupling is left out, which can move the gradients at and beside U, In and Sn. In our tests it moved some heavy elements' by next to nothing, and Bi's in Bi₂Se₃ by over half.", "The gradients are those of the magnetic state, whose order, uneven filling of the orbitals or slight distortion can give a site a gradient or an asymmetry that the structure's symmetry forbids.", "The remaining notes are on the crystal's structure and ground state.", "A partly filled 5f shell has several states in r²SCAN, and a calculation can end in one that is up to 0.1 eV per atom above the lowest, with another gap and another ranking of the magnetic orders. In our tests, r²SCAN's volumes for metals with moments on uranium ran from 4% too small to 7% too large.", "DFT can miss strong correlation in the 5f bands of uranium, so the real states at the Fermi level may be quite different.", "r²SCAN can give a metal moments that are too large, or that the real one lacks, and can choose the wrong order."], "caution": "The crystal's structure or ground state is in some doubt; see the notes after the results.", "values": {"sites": {"Sn1": {"isomer_shift_mm_per_s": 2.22, "quadrupole_splitting_mm_per_s": -1.79, "Vzz_1e21_V_per_m2": 21.6, "asymmetry": 0.09, "Vzz_axis": "along b", "contact_hyperfine_field_T": null}, "Sn2": {"isomer_shift_mm_per_s": 2.27, "quadrupole_splitting_mm_per_s": -1.93, "Vzz_1e21_V_per_m2": 23.0, "asymmetry": 0.3, "Vzz_axis": "along b", "contact_hyperfine_field_T": null}, "Sn3": {"isomer_shift_mm_per_s": 2.26, "quadrupole_splitting_mm_per_s": -1.73, "Vzz_1e21_V_per_m2": 20.4, "asymmetry": 0.35, "Vzz_axis": "along a", "contact_hyperfine_field_T": null}}, "mean_isomer_shift_mm_per_s": 2.25}, "structure": {"cell": {"a": 4.655, "b": 4.758, "c": 9.122}, "sites": [["U", "2q", 0, 0, 0.2533], ["In", "1e", 0, 0.5, 0], ["In", "2t", 0.5, 0.5, 0.2462], ["Sn", "1b", 0.5, 0, 0], ["Sn", "1d", 0.5, 0, 0.5], ["Sn", "1g", 0, 0.5, 0.5]], "relaxed_in": "r²SCAN", "starting_structure": "a calculated one from the Materials Project"}, "ground_state": {"method": "r²SCAN", "program": "dft", "energy_above_hull_meV_per_atom": 0, "magnetic_order": "antiferromagnetic"}, "notes_on_the_results": {"notes": ["At Sn1 the calculation gives a contact hyperfine field of zero.", "At Sn2 the calculation gives a contact hyperfine field of zero.", "At Sn3 the calculation gives a contact hyperfine field of zero.", "By Löwdin's projections, Sn1's valence shell holds 1.33 s and 2.48 p electrons, of which the p orbital along the axis of Vzz holds 0.69 electrons, and the two across it 0.89 each on average; Sn2's valence shell holds 1.36 s and 2.47 p electrons, of which the p orbital along the axis of Vzz holds 0.69 electrons, and the two across it 0.89 each on average; Sn3's valence shell holds 1.36 s and 2.46 p electrons, of which the p orbital along the axis of Vzz holds 0.70 electrons, and the two across it 0.88 each on average. These counts move charge from anions to cations, so they compare only between sites with like neighbours, and to about 0.03 electron. In our tests such counts followed large changes of a gradient, but not always those of about 10%. In a few test crystals an s electron was worth about +3.6 mm/s of shift, and a p electron −0.4.", "The remaining notes are on the crystal's structure and ground state.", "The ground state's moments on uranium are the spins alone, without the orbital moments that spin–orbit coupling brings. The real moments on uranium, and their order, may be quite different, and in many such metals they vanish."]}, "run_times": {"this_property": ["r²SCAN single point with electric field gradients, 2 runs (8 atoms, spin-polarised): 3.2 min (900 k-points) and 7.8 min (2,002 k-points) on 16 vCPUs (Intel Xeon).", "r²SCAN single point (8 atoms, 448 k-points, spin-polarised): 2.4 min on 16 vCPUs (Intel Xeon).", "Together these used 3.6 vCPU-hours."]}}